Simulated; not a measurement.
{"formula": "Na3Tl3MnI8", "space_group": "R-3m", "property": "Bader charges", "method": {"name": "r²SCAN+U+rVV10 (U = 1.7 eV on Mn), with Bader's analysis of the density", "program": "our DFT code", "known_error": "In our tests on over 100 crystals, our DFT code's and VASP's mean charges of an element differed by 0.01 e in the median, and by about 0.3 e at most, in perchlorates, where our DFT code's match a calculation with all the electrons."}, "notes": ["A Bader charge is not an oxidation state: in a salt it's usually smaller, and in an alloy it also counts how the atoms share the space.", "Our own script averages the atoms' charges, and gives any maximum of the density on a bond between two like atoms of a non-metal or metalloid to those atoms.", "The values leave out spin–orbit coupling.", "The remaining notes are on the crystal's structure and ground state.", "In our tests on five chlorides and bromides, the gap in r²SCAN with a U was up to 1.5 eV too narrow.", "With spin–orbit coupling a gap in r²SCAN+U+rVV10 is usually too narrow, so it needn't be nearer the real one than the gap without.", "r²SCAN+U+rVV10 can choose the wrong magnetic order, or give one to a crystal that really has none."], "caution": "The crystal's structure or ground state is in some doubt; see the notes after the results.", "structure": {"cell": {"a": 9.091, "c": 24.238}, "sites": [["Na", "9d", 0.5, 0, 0.5], ["Tl", "9e", 0.5, 0, 0], ["Mn", "3b", 0, 0, 0.5], ["I", "6c", 0, 0, 0.2404], ["I", "18h", 0.1554, 0.8446, 0.5693]], "relaxed_in": "r²SCAN+U+rVV10 (U = 1.7 eV on Mn)", "starting_structure": "a calculated one from the Alexandria database"}, "values": {"mean_charges_e": {"Na": 0.86, "Tl": 0.6, "Mn": 1.24, "I": -0.7}, "mean_basin_volumes_Å3": {"Na": 10.2, "Tl": 33.7, "Mn": 14.3, "I": 51.1}}, "ground_state": {"method": "r²SCAN+U+rVV10", "program": "our DFT code", "energy_above_hull_meV_per_atom": 39, "magnetic_order": "antiferromagnetic"}, "notes_on_the_results": {"notes": ["The basins leave out 4% of the cell, where the density is under 0.001 electrons per bohr³.", "The remaining notes are on the crystal's structure and ground state.", "The spins lie 9.1 Å or more apart and hardly couple, so they would be paramagnetic at all but the lowest temperatures.", "The ground state's band edges weren't searched for again with spin–orbit coupling, so its gap with that may be too wide."]}, "run_times": {"this_property": ["Our DFT code, r²SCAN+U+rVV10 single point with Bader charges (30 atoms, 32 k-points, spin-polarised): 3.3 min on 16 vCPUs (Intel Xeon)."]}}